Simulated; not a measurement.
{"material": "amorphous Co₇₄B₂₀P₆", "nominal_atomic_percent": {"B": 20.0, "Co": 74.0, "P": 6.0}, "how_its_cells_were_made": "The learned potential PET-OMat-S 1.0 cooled 4 melts of about 100 atoms (starting temperature 2300 to 2500 K) at 64 to 69 K/ps, with its pressure corrected to DFT's, to 45% of their starting temperature, and then to 300 K in a few ps. VASP, in r²SCAN at one k-point, with collinear spin from a ferromagnetic start, then relaxed each glass's atoms and volume at 0 K. So fast a quench leaves more disorder than a real glass has, and the composition may really crystallise or unmix.", "cell": "Number 3 of 4. One cell's values scatter about the glass's.", "atoms_in_the_cell": {"B": 20, "Co": 74, "P": 6}, "structure": {"method": "A learned potential's quench, relaxed in r²SCAN by VASP.", "cubic_cell_side_angstrom": 9.911, "positions_angstrom": {"B": [[5.14, 5.92, 4.71], [5.34, 8.32, 0.44], [0.82, 3.45, 2.03], [5.64, 3.05, 9.38], [6.2, 9.1, 7.39], [3.94, 9.41, 0.66], [9.85, 6.41, 3.31], [7.18, 3.99, 6.43], [1.0, 5.39, 7.9], [2.58, 0.51, 0.03], [8.79, 1.57, 4.91], [2.07, 6.31, 4.73], [4.39, 1.45, 7.67], [7.13, 5.99, 9.6], [1.75, 1.99, 9.32], [2.03, 3.37, 5.08], [2.83, 6.62, 1.31], [2.49, 4.3, 2.13], [2.61, 8.79, 6.37], [7.52, 3.03, 2.34]], "Co": [[4.11, 7.56, 7.18], [4.12, 8.03, 2.17], [0.92, 8.03, 4.84], [1.89, 6.82, 6.7], [3.31, 4.95, 5.48], [3.74, 7.54, 4.78], [9.69, 7.01, 7.84], [9.31, 4.41, 7.2], [3.48, 3.07, 8.71], [1.48, 4.73, 3.74], [7.49, 3.51, 8.58], [9.82, 5.92, 5.35], [4.5, 9.43, 8.58], [0.54, 9.37, 6.75], [2.57, 2.59, 1.14], [2.15, 8.57, 8.36], [3.82, 7.23, 9.56], [0.74, 5.45, 1.47], [7.17, 4.4, 0.88], [6.07, 1.68, 5.52], [2.44, 0.95, 7.68], [9.05, 5.36, 9.52], [5.74, 2.13, 3.0], [5.35, 3.31, 7.3], [6.07, 7.44, 8.59], [3.65, 3.26, 3.53], [6.27, 4.73, 3.0], [9.78, 3.52, 5.05], [3.9, 5.65, 3.02], [9.27, 2.14, 2.88], [2.4, 0.14, 4.88], [1.62, 2.12, 3.54], [9.86, 0.11, 4.13], [8.35, 7.87, 4.19], [5.38, 3.88, 5.01], [0.9, 0.92, 1.59], [8.02, 6.34, 2.15], [8.21, 2.22, 6.64], [5.39, 5.02, 9.05], [5.77, 0.01, 1.82], [4.54, 1.39, 0.12], [8.35, 9.16, 8.08], [7.59, 0.65, 3.47], [9.74, 8.14, 2.13], [7.69, 9.79, 5.82], [3.53, 2.33, 5.95], [7.95, 7.72, 0.25], [6.16, 7.67, 5.88], [6.82, 2.01, 0.72], [4.87, 3.6, 1.33], [6.38, 1.17, 7.88], [7.56, 3.14, 4.42], [5.57, 6.34, 1.11], [3.26, 5.33, 7.92], [4.5, 9.79, 6.24], [0.16, 2.26, 8.09], [0.86, 1.65, 5.86], [3.24, 4.94, 0.42], [0.55, 0.25, 9.25], [7.5, 5.83, 7.54], [1.58, 6.48, 9.43], [2.01, 8.62, 0.91], [6.65, 9.62, 9.61], [7.38, 5.58, 5.01], [1.22, 4.01, 9.41], [1.89, 7.06, 2.92], [5.7, 9.36, 4.15], [1.76, 3.68, 7.02], [5.35, 5.61, 6.72], [6.0, 7.13, 3.39], [3.35, 0.62, 2.33], [8.52, 0.27, 1.15], [8.99, 4.48, 2.99], [9.2, 3.05, 0.67]], "P": [[0.11, 8.08, 9.74], [4.24, 1.12, 4.28], [8.38, 7.59, 6.3], [8.34, 1.34, 9.07], [1.69, 9.2, 3.02], [7.45, 8.57, 2.29]]}}, "density": {"method": "The volume that VASP's r²SCAN gave after the learned potential's quench.", "known_error": "Against 31 measured amorphous metals it was 3% high on average, and its root-mean-square error in a change was 9%.", "g_per_cm3": 8.12}}